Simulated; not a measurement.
{"step": "NO* → N* + O*", "face": "Ni(111)", "about": "Part of a network of reactions for the thermal atomic layer deposition of Ni on itself. The slab was cut from the crystal at rev-vdW-DF2's lattice (a = 3.497 Å), and is 6.1 Å thick, with its lowest 50% of atoms held. It's a magnet in rev-vdW-DF2, with up to 0.7 μB on an atom, and the learned potentials that proposed its structures take no spin. In rev-vdW-DF2's tests of this slab with Cl, CO and an adatom, a finer k-mesh than the energies' moved an energy of adsorption by up to 0.01 eV (0.8%), a wider cell (where the site was the same) by 0.007 eV (0.4%), and more held layers by 0.01 eV (0.6%), where the percentages are of those energies' mean size. r²SCAN+rVV10 makes the clean slab a stronger magnet than rev-vdW-DF2 does (0.81 μB an atom against 0.65), and can stand apart on it: counted from CH₄ and H₂, it puts a C atom 0.48 eV higher, against at most 0.13 on the pure metals without spin.", "method": "Plane-wave PAW DFT in our DFT code. rev-vdW-DF2 made the structures and vibrations, from starts that learned potentials proposed, and r²SCAN+rVV10, optB88-vdW and RPBE are single points on those structures. optB88-vdW is close kin to rev-vdW-DF2, so their agreement shows little, and RPBE has no dispersion, so it binds large fragments too weakly. A star marks what is adsorbed. Each fragment is alone in its cell on a clean face, where a film that grows is crowded and rough. Energies are electronic, with no zero-point energy unless they say so. The slab is Ni64, with its lowest 32 atoms held, in a cell of 0.85 nm² by 22.5 Å, with a dipole correction. Its k-mesh is 2×2 shifted for structures and 3×3 shifted for energies, which are extrapolated from a Gaussian smearing of 0.2 eV. Each energy had a search for lower electronic states. rev-vdW-DF2's also tested for a magnet, and the other methods have spin only where it found one. Wavenumbers are with the slab held still, so by the reduced mass the stretch of a bond to one of its atoms is too low, by up to about half where that atom is much the lighter. Reactants and products are each at their lowest found, and apart, from runs that aren't among those timed here. Atoms count as bonded within 1.22 times the sum of their covalent radii plus 0.1 Å, and hollows of different stacking aren't told apart.", "search": "The learned potential PET-MAD began 18 scans and 40 guesses with the bonds half made, and refined the lowest, which it also tried at 24 other places. Another learned potential climbed from 32 copies of the lowest tops. DFT tried 2 of the lowest paths, and a lower one may exist. Moves between sites and conformers are taken to be faster than the step. One calculator jumped between all these structures, which is the likely cause of any warning on its trajectory's energy.", "known_errors": ["Against 15 barriers of small molecules on Ru, Rh, Ir and NiAl, derived from measurements (three are those of functionals that match molecular beams, one of them RPBE), the mean absolute error was 0.41 eV (46% of the mean size) in rev-vdW-DF2, 0.50 (55%) in r²SCAN+rVV10, 0.35 (39%) in optB88-vdW and 0.16 (18%) in RPBE. On average rev-vdW-DF2 put the 7 from the gas 0.56 eV (77%) too low, the 5 splittings on the surface 0.29 eV (31%) too low and the 3 recombinations 0.28 eV (22%) too high. In rev-vdW-DF2, 29 differences between them of over 0.2 eV (0.87 on average) were 58% off, and 86% had the right sign. So rev-vdW-DF2 missed our pass mark (0.2 eV and 25%, with differences under 50% off and 85% right in sign). RPBE met it. Trends between faces are barely tested. No measured case had a halogen, a precursor or a large ligand, or was on Mo or a silicide.", "A random 162 steps were searched again on PET-MAD alone, about three times as hard and from another seed. In rev-vdW-DF2 its top was over 0.1 eV lower (about 14% of a typical barrier) in 24, and that much higher in 11. Only 10 of the lower ones were converged saddles that lead to the products, and those were at most 0.5 eV lower.", "As a test of the program alone, VASP made r²SCAN+rVV10 single points on the same structures for 1099 steps of smaller fragments without spin. Its barriers differed from our DFT code's by a mean 0.004 eV (0.6% of their mean size), and by at most 0.03."], "outcome": "The top is a saddle that was converged on DFT's forces, with a negative curvature along its mode. DFT relaxations from its two sides gave the structures before and after it. Those could stop at 0.05 eV/Å, so either may be a shelf and no true minimum.", "top_above_the_reactants_eV": {"rev-vdW-DF2": 1.33, "r²SCAN+rVV10": 1.22, "optB88-vdW": 1.3, "RPBE": 1.55, "range": "0.33 eV, 24% of their mean size (0.11 eV without RPBE)"}, "reaction_energy_eV": {"rev-vdW-DF2": -1.03, "r²SCAN+rVV10": -1.31, "optB88-vdW": -1.06, "RPBE": -0.76, "range": "0.55 eV, 53% of their mean size (0.28 eV without RPBE)", "signs": "agree"}, "rates": {"about": "By transition-state theory, at kT/h over the highest in free energy of the top and the two sides, with no tunnelling, diffusion or count of equivalent paths. Where two fragments meet, a constant is per site, and is to be multiplied by both coverages. The adsorbate's atoms vibrate harmonically on a rigid slab, with imaginary modes and those under 50 cm⁻¹ raised to that, which understates the entropy of what is loosely bound.", "°C": [200, 300, 400], "forward": {"rev-vdW-DF2_zero_point_change_to_the_top_eV": -0.06, "rev-vdW-DF2_prefactor_over_the_top_at_300_°C_per_s": "3.9e+12", "log10_rate_constant_per_s": {"rev-vdW-DF2": [-0.9, 1.5, 3.2], "r²SCAN+rVV10": [0.2, 2.4, 4.0], "optB88-vdW": [-0.6, 1.7, 3.4], "RPBE": [-3.2, -0.5, 1.5], "range": [3.4, 2.9, 2.5], "range_without_RPBE": [1.1, 0.9, 0.8]}}, "backward": {"rev-vdW-DF2_zero_point_change_to_the_top_eV": -0.06, "rev-vdW-DF2_prefactor_over_the_top_at_300_°C_per_s": "1.9e+13", "log10_rate_constant_per_s": {"rev-vdW-DF2": [-11.2, -6.9, -3.8], "r²SCAN+rVV10": [-13.1, -8.4, -5.1], "optB88-vdW": [-11.3, -7.0, -3.9], "RPBE": [-10.7, -6.5, -3.5], "range": [2.4, 1.9, 1.6], "range_without_RPBE": [1.9, 1.5, 1.3]}}}, "in_rev-vdW-DF2": {"apart": {"NO*": "N to 3 Ni", "N*": "N to 3 Ni", "O*": "O to 3 Ni"}, "along_the_path": {"before": {"eV_against_the_top_on_the_structures_mesh": -1.3, "parting_N1–O2_Å": 1.21, "bonded": "N to 3 Ni"}, "top": {"eV_against_the_top_on_the_structures_mesh": 0.0, "parting_N1–O2_Å": 1.67, "bonded": "N to 3 Ni; O to 2 Ni"}, "after": {"eV_against_the_top_on_the_structures_mesh": -2.01, "parting_N1–O2_Å": 2.84, "bonded": "N to 3 Ni; O to 3 Ni"}}, "at_the_top": {"bonds_to_the_slab_Å": {"N1–Ni(s)": [1.76, 1.87, 1.88], "O2–Ni(s)": [1.88, 1.9]}, "own_bonds_Å": {"N1–O2": 1.67}, "bader_charge_e": -1.12, "bader_charges_e": {"N1": -0.52, "O2": -0.6}, "work_function_eV": {"clean": 5.33, "with_it": 5.59}, "d_band_centre_of_the_bonded_atoms_when_clean_eV": -1.46, "moment_of_the_cell_μB": {"clean": 41.45, "with_it": 39.86}, "largest_move_of_a_slab_atom_Å": 0.16, "wavenumbers_cm-1": "474i 234 293 371 481 533", "structure_Å": "N1 0.00 0.00 1.14; O2 -0.93 -1.34 1.50; Ni(s) 0.30 -1.49 0.05; Ni(s) -1.06 0.84 0.01; Ni(s) 1.43 0.72 0.16; Ni(s) -2.24 -1.35 0.15"}}, "run_times": ["a search for a fragment's poses with the learned potential PET-MAD (66 atoms): 194 s on 16 vCPUs (Intel Xeon).", "a search for a step's saddles with the learned potential PET-MAD (66 atoms): 673 s on 16 vCPUs (Intel Xeon).", "rev-vdW-DF2 search for a saddle and its ends in our DFT code, with the learned potential PET-MAD choosing the steps (66 atoms): 829 s on 16 vCPUs (AMD EPYC).", "rev-vdW-DF2 relaxation of a slab in our DFT code (64 atoms): 78 s on 16 vCPUs (AMD EPYC).", "rev-vdW-DF2 single point on a slab in our DFT code, with a search for lower electronic states, 3 runs (64 to 66 atoms): 145 to 185 s each on 16 vCPUs (AMD EPYC, Intel Xeon).", "r²SCAN+rVV10 single point on a slab in our DFT code, with a search for lower electronic states, 2 runs (64 to 66 atoms): 550 to 657 s each on 16 vCPUs (AMD EPYC, Intel Xeon).", "optB88-vdW single point on a slab in our DFT code, with a search for lower electronic states, 2 runs (64 to 66 atoms): 158 to 496 s each on 16 vCPUs (AMD EPYC, Intel Xeon).", "RPBE single point on a slab in our DFT code, with a search for lower electronic states, 2 runs (64 to 66 atoms): 121 to 316 s each on 16 vCPUs (AMD EPYC, Intel Xeon).", "searches for saddles and their ends with a learned potential, and not DFT (66 atoms): 14 s on one shared H100.", "rev-vdW-DF2 force constants of an adsorbate by finite differences in our DFT code (66 atoms): 424 s on 16 vCPUs (Intel Xeon)."]}